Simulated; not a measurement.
{"series": "A molecule breaks one of a surface atom's bonds (the etchant: HF; the proton's relay: H₂O; the surface: Ge(100)-(2×1), with one SH and one H on each dimer, and every SH on the same side of the row; the site: 2; the atom's end groups: (SH); the atom's bonds to the solid: 3; the kind of bond: one to the solid)", "what_changes": "the bond", "about": "These values are gathered from the members' own records, and the series may have further members that aren't given here. A pair of members is compared in the methods that have both. The methods disagree on it if two put it in opposite orders, each by more than any stated margin, and it's otherwise too close to tell if one is within that margin. Signs are counted likewise. A percentage is null where the mean size is within the margin. Agreement between methods doesn't show that they're right.", "quantities": [{"quantity": "the barrier from the lowest earlier minimum on the surface to the saddle, in eV", "methods_and_checks": ["Plane-wave PAW DFT on slabs in the DFT code, with no zero-point terms. A learned potential proposed the structures, r²SCAN+rVV10 converged them, and any other method is a single point on those. Where 17 saddles from the same search were set against experiments, mostly for small molecules on silicon and metals, r²SCAN+rVV10's energy from the gas was off by 0.38 eV on average (70% of their mean size), and too low in 16. Against seven measured activation energies of eliminations from silanes, halodisilanes and germanes in the gas, r²SCAN+rVV10 with zero-point terms was off by 0.18 eV on average (8%), and missed our mark on the changes between like reactions (0.28 eV off, or about 100% of their mean size). On those molecules ωB97M-V (7%) and CCSD(T) (5%) met our marks. The highest step of one atom's removal didn't predict the measured activation energies of eight whole etches of Si and SiO₂, and missed our mark. Three of those, all by halogens or their atoms, had a stage for which no path to a stable product was found, and the other five were off by 0.8 eV on average (about 80%). RPBE has no dispersion term, so can put a state that dispersion binds, as it does a large adsorbed molecule, far too high. The methods' agreement is therefore also counted without it."], "members": [{"member": "to *Ge (a back bond)", "r²SCAN+rVV10": 1.89, "HSE06-D3(BJ)": 2.22, "rev-vdW-DF2": 1.78, "RPBE": 2.17, "ωB97M-V": 2.33}, {"member": "to *GeH (a dimer bond)", "r²SCAN+rVV10": 1.57, "HSE06-D3(BJ)": 1.66, "rev-vdW-DF2": 1.42, "RPBE": 1.73, "ωB97M-V": 1.75}], "agreement": {"margin": 0.03, "all methods but RPBE": {"on_each_member's_sign": {"agree": 2, "disagree": 0}, "on_each_pair's_order": {"agree": 1, "disagree": 0}}, "all methods": {"on_each_member's_sign": {"agree": 2, "disagree": 0}, "on_each_pair's_order": {"agree": 1, "disagree": 0}}, "HSE06-D3(BJ) against r²SCAN+rVV10": {"on_each_member's_sign": {"agree": 2, "disagree": 0}, "on_each_pair's_order": {"agree": 1, "disagree": 0}, "mean_difference": 0.21, "mean_absolute_difference_as_percent_of_the_mean_size": 12.1, "mean_absolute_difference_in_changes_between_members_as_percent_of_their_mean_size": 75.0}, "rev-vdW-DF2 against r²SCAN+rVV10": {"on_each_member's_sign": {"agree": 2, "disagree": 0}, "on_each_pair's_order": {"agree": 1, "disagree": 0}, "mean_difference": -0.13, "mean_absolute_difference_as_percent_of_the_mean_size": 7.5, "mean_absolute_difference_in_changes_between_members_as_percent_of_their_mean_size": 12.5}, "ωB97M-V against r²SCAN+rVV10": {"on_each_member's_sign": {"agree": 2, "disagree": 0}, "on_each_pair's_order": {"agree": 1, "disagree": 0}, "mean_difference": 0.31, "mean_absolute_difference_as_percent_of_the_mean_size": 17.9, "mean_absolute_difference_in_changes_between_members_as_percent_of_their_mean_size": 81.3}, "RPBE against r²SCAN+rVV10": {"on_each_member's_sign": {"agree": 2, "disagree": 0}, "on_each_pair's_order": {"agree": 1, "disagree": 0}, "mean_difference": 0.22, "mean_absolute_difference_as_percent_of_the_mean_size": 12.7, "mean_absolute_difference_in_changes_between_members_as_percent_of_their_mean_size": 37.5}}}, {"quantity": "the largest rise on the whole way from the reactants to the products, any desorption included, in eV", "methods_and_checks": ["Plane-wave PAW DFT on slabs in the DFT code, with no zero-point terms. A learned potential proposed the structures, r²SCAN+rVV10 converged them, and any other method is a single point on those. Where 17 saddles from the same search were set against experiments, mostly for small molecules on silicon and metals, r²SCAN+rVV10's energy from the gas was off by 0.38 eV on average (70% of their mean size), and too low in 16. Against seven measured activation energies of eliminations from silanes, halodisilanes and germanes in the gas, r²SCAN+rVV10 with zero-point terms was off by 0.18 eV on average (8%), and missed our mark on the changes between like reactions (0.28 eV off, or about 100% of their mean size). On those molecules ωB97M-V (7%) and CCSD(T) (5%) met our marks. The highest step of one atom's removal didn't predict the measured activation energies of eight whole etches of Si and SiO₂, and missed our mark. Three of those, all by halogens or their atoms, had a stage for which no path to a stable product was found, and the other five were off by 0.8 eV on average (about 80%). RPBE has no dispersion term, so can put a state that dispersion binds, as it does a large adsorbed molecule, far too high. The methods' agreement is therefore also counted without it."], "members": [{"member": "to *Ge (a back bond)", "r²SCAN+rVV10": 1.89, "HSE06-D3(BJ)": 2.22, "rev-vdW-DF2": 1.78, "RPBE": 2.17, "ωB97M-V": 2.33}, {"member": "to *GeH (a dimer bond)", "r²SCAN+rVV10": 1.57, "HSE06-D3(BJ)": 1.66, "rev-vdW-DF2": 1.42, "RPBE": 1.73, "ωB97M-V": 1.75}], "agreement": {"margin": 0.03, "all methods but RPBE": {"on_each_member's_sign": {"agree": 2, "disagree": 0}, "on_each_pair's_order": {"agree": 1, "disagree": 0}}, "all methods": {"on_each_member's_sign": {"agree": 2, "disagree": 0}, "on_each_pair's_order": {"agree": 1, "disagree": 0}}, "HSE06-D3(BJ) against r²SCAN+rVV10": {"on_each_member's_sign": {"agree": 2, "disagree": 0}, "on_each_pair's_order": {"agree": 1, "disagree": 0}, "mean_difference": 0.21, "mean_absolute_difference_as_percent_of_the_mean_size": 12.1, "mean_absolute_difference_in_changes_between_members_as_percent_of_their_mean_size": 75.0}, "rev-vdW-DF2 against r²SCAN+rVV10": {"on_each_member's_sign": {"agree": 2, "disagree": 0}, "on_each_pair's_order": {"agree": 1, "disagree": 0}, "mean_difference": -0.13, "mean_absolute_difference_as_percent_of_the_mean_size": 7.5, "mean_absolute_difference_in_changes_between_members_as_percent_of_their_mean_size": 12.5}, "ωB97M-V against r²SCAN+rVV10": {"on_each_member's_sign": {"agree": 2, "disagree": 0}, "on_each_pair's_order": {"agree": 1, "disagree": 0}, "mean_difference": 0.31, "mean_absolute_difference_as_percent_of_the_mean_size": 17.9, "mean_absolute_difference_in_changes_between_members_as_percent_of_their_mean_size": 81.3}, "RPBE against r²SCAN+rVV10": {"on_each_member's_sign": {"agree": 2, "disagree": 0}, "on_each_pair's_order": {"agree": 1, "disagree": 0}, "mean_difference": 0.22, "mean_absolute_difference_as_percent_of_the_mean_size": 12.7, "mean_absolute_difference_in_changes_between_members_as_percent_of_their_mean_size": 37.5}}}, {"quantity": "the saddle's energy from the gas, in eV", "methods_and_checks": ["Plane-wave PAW DFT on slabs in the DFT code, with no zero-point terms. A learned potential proposed the structures, r²SCAN+rVV10 converged them, and any other method is a single point on those. Where 17 saddles from the same search were set against experiments, mostly for small molecules on silicon and metals, r²SCAN+rVV10's energy from the gas was off by 0.38 eV on average (70% of their mean size), and too low in 16. Against seven measured activation energies of eliminations from silanes, halodisilanes and germanes in the gas, r²SCAN+rVV10 with zero-point terms was off by 0.18 eV on average (8%), and missed our mark on the changes between like reactions (0.28 eV off, or about 100% of their mean size). On those molecules ωB97M-V (7%) and CCSD(T) (5%) met our marks. The highest step of one atom's removal didn't predict the measured activation energies of eight whole etches of Si and SiO₂, and missed our mark. Three of those, all by halogens or their atoms, had a stage for which no path to a stable product was found, and the other five were off by 0.8 eV on average (about 80%). RPBE has no dispersion term, so can put a state that dispersion binds, as it does a large adsorbed molecule, far too high. The methods' agreement is therefore also counted without it."], "members": [{"member": "to *Ge (a back bond)", "r²SCAN+rVV10": 0.79, "HSE06-D3(BJ)": 1.2, "rev-vdW-DF2": 0.79, "RPBE": 1.75, "ωB97M-V": 1.32}, {"member": "to *GeH (a dimer bond)", "r²SCAN+rVV10": 0.41, "HSE06-D3(BJ)": 0.61, "rev-vdW-DF2": 0.39, "RPBE": 1.34, "ωB97M-V": 0.69}], "agreement": {"margin": 0.03, "all methods but RPBE": {"on_each_member's_sign": {"agree": 2, "disagree": 0}, "on_each_pair's_order": {"agree": 1, "disagree": 0}}, "all methods": {"on_each_member's_sign": {"agree": 2, "disagree": 0}, "on_each_pair's_order": {"agree": 1, "disagree": 0}}, "HSE06-D3(BJ) against r²SCAN+rVV10": {"on_each_member's_sign": {"agree": 2, "disagree": 0}, "on_each_pair's_order": {"agree": 1, "disagree": 0}, "mean_difference": 0.305, "mean_absolute_difference_as_percent_of_the_mean_size": 50.8, "mean_absolute_difference_in_changes_between_members_as_percent_of_their_mean_size": 55.3}, "rev-vdW-DF2 against r²SCAN+rVV10": {"on_each_member's_sign": {"agree": 2, "disagree": 0}, "on_each_pair's_order": {"agree": 1, "disagree": 0}, "mean_difference": -0.01, "mean_absolute_difference_as_percent_of_the_mean_size": 1.7, "mean_absolute_difference_in_changes_between_members_as_percent_of_their_mean_size": 5.3}, "ωB97M-V against r²SCAN+rVV10": {"on_each_member's_sign": {"agree": 2, "disagree": 0}, "on_each_pair's_order": {"agree": 1, "disagree": 0}, "mean_difference": 0.405, "mean_absolute_difference_as_percent_of_the_mean_size": 67.5, "mean_absolute_difference_in_changes_between_members_as_percent_of_their_mean_size": 65.8}, "RPBE against r²SCAN+rVV10": {"on_each_member's_sign": {"agree": 2, "disagree": 0}, "on_each_pair's_order": {"agree": 1, "disagree": 0}, "mean_difference": 0.945, "mean_absolute_difference_as_percent_of_the_mean_size": 157.5, "mean_absolute_difference_in_changes_between_members_as_percent_of_their_mean_size": 7.9}}}, {"quantity": "the adsorption energy, in eV", "methods_and_checks": ["Plane-wave PAW DFT on slabs in the DFT code, with no zero-point terms. A learned potential proposed the structures, r²SCAN+rVV10 converged them, and any other method is a single point on those. Where 17 saddles from the same search were set against experiments, mostly for small molecules on silicon and metals, r²SCAN+rVV10's energy from the gas was off by 0.38 eV on average (70% of their mean size), and too low in 16. Against seven measured activation energies of eliminations from silanes, halodisilanes and germanes in the gas, r²SCAN+rVV10 with zero-point terms was off by 0.18 eV on average (8%), and missed our mark on the changes between like reactions (0.28 eV off, or about 100% of their mean size). On those molecules ωB97M-V (7%) and CCSD(T) (5%) met our marks. The highest step of one atom's removal didn't predict the measured activation energies of eight whole etches of Si and SiO₂, and missed our mark. Three of those, all by halogens or their atoms, had a stage for which no path to a stable product was found, and the other five were off by 0.8 eV on average (about 80%). RPBE has no dispersion term, so can put a state that dispersion binds, as it does a large adsorbed molecule, far too high. The methods' agreement is therefore also counted without it."], "members": [{"member": "to *Ge (a back bond)", "r²SCAN+rVV10": -1.11, "HSE06-D3(BJ)": -1.02, "rev-vdW-DF2": -0.99, "RPBE": -0.42, "ωB97M-V": -1.02}, {"member": "to *GeH (a dimer bond)", "r²SCAN+rVV10": -1.16, "HSE06-D3(BJ)": -1.05, "rev-vdW-DF2": -1.03, "RPBE": -0.39, "ωB97M-V": -1.06}], "agreement": {"margin": 0.03, "all methods but RPBE": {"on_each_member's_sign": {"agree": 2, "disagree": 0}, "on_each_pair's_order": {"agree": 0, "disagree": 0, "too_close_to_tell": 1}}, "all methods": {"on_each_member's_sign": {"agree": 2, "disagree": 0}, "on_each_pair's_order": {"agree": 0, "disagree": 0, "too_close_to_tell": 1}}, "HSE06-D3(BJ) against r²SCAN+rVV10": {"on_each_member's_sign": {"agree": 2, "disagree": 0}, "on_each_pair's_order": {"agree": 0, "disagree": 0, "too_close_to_tell": 1}, "mean_difference": 0.1, "mean_absolute_difference_as_percent_of_the_mean_size": 8.8, "mean_absolute_difference_in_changes_between_members_as_percent_of_their_mean_size": 40.0}, "rev-vdW-DF2 against r²SCAN+rVV10": {"on_each_member's_sign": {"agree": 2, "disagree": 0}, "on_each_pair's_order": {"agree": 1, "disagree": 0}, "mean_difference": 0.125, "mean_absolute_difference_as_percent_of_the_mean_size": 11.0, "mean_absolute_difference_in_changes_between_members_as_percent_of_their_mean_size": 20.0}, "ωB97M-V against r²SCAN+rVV10": {"on_each_member's_sign": {"agree": 2, "disagree": 0}, "on_each_pair's_order": {"agree": 1, "disagree": 0}, "mean_difference": 0.095, "mean_absolute_difference_as_percent_of_the_mean_size": 8.4, "mean_absolute_difference_in_changes_between_members_as_percent_of_their_mean_size": 20.0}, "RPBE against r²SCAN+rVV10": {"on_each_member's_sign": {"agree": 2, "disagree": 0}, "on_each_pair's_order": {"agree": 0, "disagree": 0, "too_close_to_tell": 1}, "mean_difference": 0.73, "mean_absolute_difference_as_percent_of_the_mean_size": 64.3, "mean_absolute_difference_in_changes_between_members_as_percent_of_their_mean_size": 160.0}}}, {"quantity": "the reaction energy, in eV", "methods_and_checks": ["Plane-wave PAW DFT on slabs in the DFT code, with no zero-point terms. A learned potential proposed the structures, r²SCAN+rVV10 converged them, and any other method is a single point on those. Where 17 saddles from the same search were set against experiments, mostly for small molecules on silicon and metals, r²SCAN+rVV10's energy from the gas was off by 0.38 eV on average (70% of their mean size), and too low in 16. Against seven measured activation energies of eliminations from silanes, halodisilanes and germanes in the gas, r²SCAN+rVV10 with zero-point terms was off by 0.18 eV on average (8%), and missed our mark on the changes between like reactions (0.28 eV off, or about 100% of their mean size). On those molecules ωB97M-V (7%) and CCSD(T) (5%) met our marks. The highest step of one atom's removal didn't predict the measured activation energies of eight whole etches of Si and SiO₂, and missed our mark. Three of those, all by halogens or their atoms, had a stage for which no path to a stable product was found, and the other five were off by 0.8 eV on average (about 80%). RPBE has no dispersion term, so can put a state that dispersion binds, as it does a large adsorbed molecule, far too high. The methods' agreement is therefore also counted without it."], "members": [{"member": "to *Ge (a back bond)", "note": "It's to the lowest product found, which is at another bond or site than the path. The path's own is +0.37 eV in r²SCAN+rVV10.", "r²SCAN+rVV10": 0.13, "HSE06-D3(BJ)": 0.38, "rev-vdW-DF2": 0.23, "RPBE": 0.66, "ωB97M-V": 0.2}, {"member": "to *GeH (a dimer bond)", "r²SCAN+rVV10": -0.39, "HSE06-D3(BJ)": -0.21, "rev-vdW-DF2": -0.23, "RPBE": 0.21, "ωB97M-V": -0.46}], "agreement": {"margin": 0.03, "all methods but RPBE": {"on_each_member's_sign": {"agree": 2, "disagree": 0}, "on_each_pair's_order": {"agree": 1, "disagree": 0}}, "all methods": {"on_each_member's_sign": {"agree": 1, "disagree": 1}, "on_each_pair's_order": {"agree": 1, "disagree": 0}}, "HSE06-D3(BJ) against r²SCAN+rVV10": {"on_each_member's_sign": {"agree": 2, "disagree": 0}, "on_each_pair's_order": {"agree": 1, "disagree": 0}, "mean_difference": 0.215, "mean_absolute_difference_as_percent_of_the_mean_size": 82.7, "mean_absolute_difference_in_changes_between_members_as_percent_of_their_mean_size": 13.5}, "rev-vdW-DF2 against r²SCAN+rVV10": {"on_each_member's_sign": {"agree": 2, "disagree": 0}, "on_each_pair's_order": {"agree": 1, "disagree": 0}, "mean_difference": 0.13, "mean_absolute_difference_as_percent_of_the_mean_size": 50.0, "mean_absolute_difference_in_changes_between_members_as_percent_of_their_mean_size": 11.5}, "ωB97M-V against r²SCAN+rVV10": {"on_each_member's_sign": {"agree": 2, "disagree": 0}, "on_each_pair's_order": {"agree": 1, "disagree": 0}, "mean_difference": 0.0, "mean_absolute_difference_as_percent_of_the_mean_size": 26.9, "mean_absolute_difference_in_changes_between_members_as_percent_of_their_mean_size": 26.9}, "RPBE against r²SCAN+rVV10": {"on_each_member's_sign": {"agree": 1, "disagree": 1}, "on_each_pair's_order": {"agree": 1, "disagree": 0}, "mean_difference": 0.565, "mean_absolute_difference_as_percent_of_the_mean_size": 217.3, "mean_absolute_difference_in_changes_between_members_as_percent_of_their_mean_size": 13.5}}}]}